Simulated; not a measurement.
{"material": "Fm-3m ZrN(100) on Pm-3m CuAu₃(100)", "family": "joints between two conductors", "design": {"substrate": "CuAu3", "film": "ZrN", "fit": 1}, "method": "One abrupt interface between two stoichiometric slabs in vacuum, at 0 K, with the film strained to the substrate. Indices are on the axes of each space group's standard setting. Each crystal was relaxed beforehand in r²SCAN+rVV10 in VASP. The learned potential PET-MAD ranked its faces and endings, and with D3 chose the arrangement, and but for magnetic metals and some other magnets set the film's thinning and inner displacements and each slab's far face, which DFT holds as they are. r²SCAN+rVV10 in our DFT code (PAW, 480 eV, dipole correction) relaxed up to 6 Å on each side of the interface, and the same atoms of each slab alone, for up to three pairs of endings. The values are those of the pair with the highest work of separation less the cost of its two cuts, which is the potential's less what the bare slabs gain in DFT.", "check_against_measurements": {"summary": "The works were compared with published values for 30 pairs. The 6 pairs of solid elements, whose values rest on estimated surface energies, were 0.27 J/m² off (root mean square), but the 24 of a metal on a carbide, nitride or boride, mostly measured as liquid drops and then raised by 28% (the median by which the solid metals' calculated surface energies exceed their liquids' measured surface tensions), were 1.3 J/m² too high on average, and their differences hardly beat predicting none (1.15 against 1.26 J/m²). The work functions of 41 faces, nearly all of elements, were 0.31 eV off, and 0.11 eV too low on average. Works between other compounds, and the distance, are unchecked. About a fifth of the library was added after this comparison: most of its magnets, ordered alloys and semimetals, every crystal of over 24 atoms, and those with Pr, Nd or a noble gas.", "properties": {"work of separation": {"bar": "missed, with an error in a change of 1.18 J/m², against a bar of 0.45 and 1.44 for predicting no change", "least_change_taken_as_resolved": "1.45 J/m²"}, "contact potential": {"bar": "missed, with an error in a change of 0.41 eV, against a bar of 0.30 and 0.82 for predicting no change", "least_change_taken_as_resolved": "0.45 eV"}}}, "warnings": ["Nothing tests how far the two crystals would react in time, or whether this interface could be grown. Other faces, endings or oxygen contents can give very different values."], "substrate": {"formula": "CuAu3", "space_group": "Pm-3m", "lattice_lengths_A": [3.999, 3.999, 3.999], "face": "(100)", "cells_in_the_ending": 1, "outer_planes_before_relaxing": "Au₂, CuAu at 2.0 Å", "on_the_relaxed_bare_face": "each element's outermost atom lies at a depth of 0.0 Å for Au and 1.9 Å for Cu", "bare_work_function_eV": 5.06}, "film": {"formula": "ZrN", "space_group": "Fm-3m", "lattice_lengths_A": [4.58, 4.58, 4.58], "face": "(100)", "cells_in_the_ending": 1, "outer_planes_before_relaxing": "ZrN, ZrN at 2.3 Å", "on_the_relaxed_bare_face": "each element's outermost atom lies at a depth of 0.0 Å for N and 0.2 Å for Zr", "note": "The lattice lengths are the unstrained crystal's, and the bare levels the strained film's.", "bare_work_function_eV": 2.07}, "fit": "8 cells of ZrN(100) on 5 of CuAu₃(100), with [010] along [012], in 80.0 Å² and 156 atoms; the film is strained by −2.4% and −2.4% in the plane and +0.9% along its normal", "values": {"work_of_separation_J_per_m2": 2.37, "shortest_distance_across_A": 2.8, "contact_potential_eV": -2.98}, "standard_errors": {"work_of_separation_J_per_m2": 0.03, "contact_potential_eV": 0.05, "shortest_distance_across_A": 0.23}, "definitions": {"work_of_separation_J_per_m2": "The energy to part the interface into two relaxed slabs, with the film still strained.", "shortest_distance_across_A": "The shortest distance between an atom of the substrate and one of the film.", "contact_potential_eV": "The film's work function less the substrate's, on the bare faces that join.", "standard_errors": "Rough allowances for tied endings, a field in a slab, charge in r²SCAN's bands or a semimetal's gap on the k-mesh. They aren't statistical, and leave out the method's own error."}, "search": ["the learned potential PET-MAD, with D3's dispersion, relaxed 32 placings of 2 pairs of endings, and has a work of separation of 2.21 J/m² for this one", "CuAu₃ ends, before relaxing and in one cell of its face, in Au₂, CuAu at 2.0 Å", "ZrN ends, before relaxing and in one cell of its face, in ZrN, ZrN at 2.3 Å"], "other_endings": ["in the same DFT with CuAu₃ ending in CuAu, Au₂ at 2.0 Å, which ranks 0.07 J/m² behind: contact potential −2.88 eV and work of separation 2.30 J/m², with a bare work function of 4.95 eV for CuAu₃ and N–Cu nearest across (its joined cell's furthest atom, of Cu, moved 0.35 Å)", "another pair of endings ties with the first, in this ranking or in the potential's alone, so its values could have come first"], "bonding": "shortest distance across 2.80 Å (Zr–Au, the film's atom first); contacts within 1.17 times their covalent radii and 0.7 Å of both atoms' shortest: Zr–Au 22.5 per nm² at 2.80–3.15 Å", "structure": {"cell_A": [[3.999, 7.998, 0.0], [-7.998, 3.999, 0.0], [0.0, 0.0, 38.4]], "symbols": "Cu Au Au Au Cu Au Au Au Cu Au Au Au Cu Au Au Au Cu Au Au Au Cu Au Au Au Cu Au Au Au Cu Au Au Au Cu Au Au Au Cu Au Au Au Cu Au Au Au Cu Au Au Au Cu Au Au Au Cu Au Au Au Cu Au Au Au Zr N Zr N Zr N Zr N Zr N Zr N Zr N Zr N Zr N Zr N Zr N Zr N Zr N Zr N Zr N Zr N Zr N Zr N Zr N Zr N Zr N Zr N Zr N Zr N Zr N Zr N Zr N Zr N Zr N Zr N Zr N Zr N Zr N Zr N Zr N Zr N Zr N Zr N Zr N Zr N Zr N Zr N Zr N Zr N Zr N Zr N Zr N Zr N", "substrate_atoms": 60, "positions_from_the_learned_potential_A": [[-4.0, 4.0, 7.16], [-2.0, 5.99, 6.93], [-4.0, 6.0, 8.99], [-2.0, 4.0, 8.99], [-4.0, 4.0, 10.99], [-2.0, 6.0, 11.01], [-4.0, 6.0, 12.99], [-2.0, 4.0, 13.0], [-3.99, 4.0, 15.0], [-2.02, 6.0, 14.99], [-4.0, 6.01, 17.06], [-2.07, 4.0, 17.05], [-4.0, 8.0, 7.16], [-2.0, 9.99, 6.93], [-4.0, 10.0, 8.99], [-2.0, 8.0, 8.99], [-4.0, 8.0, 10.99], [-2.0, 10.0, 11.01], [-4.0, 10.0, 12.99], [-2.0, 7.99, 12.99], [-4.0, 8.0, 15.01], [-2.0, 9.97, 14.99], [-3.99, 9.99, 17.07], [-2.01, 7.99, 17.06], [-8.0, 4.0, 7.16], [-6.0, 5.99, 6.93], [-0.0, 2.0, 8.99], [-6.0, 4.0, 8.99], [3.99, 8.0, 10.99], [-6.0, 6.0, 11.01], [-0.0, 2.0, 13.0], [-6.0, 4.0, 13.01], [-0.01, 0.01, 15.0], [-6.0, 6.02, 14.99], [-0.01, 2.06, 17.05], [-6.0, 4.0, 16.93], [0.0, 4.0, 7.16], [2.0, 5.99, 6.93], [-0.0, 6.0, 8.99], [2.0, 4.0, 8.99], [-0.0, 4.0, 10.99], [2.0, 6.0, 11.01], [-0.0, 6.0, 13.01], [2.0, 4.0, 12.99], [-0.01, 3.99, 15.0], [2.02, 6.0, 14.99], [0.0, 6.0, 16.93], [-5.99, 8.0, 17.07], [0.0, 8.0, 7.16], [-2.0, 2.0, 6.93], [-0.0, 10.0, 8.99], [2.0, 8.0, 8.99], [-0.0, 8.0, 10.99], [-2.0, 2.0, 11.01], [-0.0, 10.0, 13.0], [2.0, 8.0, 13.0], [0.0, 8.01, 15.0], [-2.0, 2.0, 15.0], [-0.0, 9.93, 17.05], [2.06, 8.0, 17.05], [-5.03, 5.98, 31.24], [-4.03, 7.98, 31.47], [0.96, 2.98, 29.04], [-5.03, 5.98, 29.07], [-5.03, 5.98, 26.75], [-6.03, 3.98, 26.75], [0.96, 2.98, 24.43], [-5.03, 5.98, 24.43], [-5.03, 5.99, 22.13], [0.96, 2.98, 22.03], [0.97, 2.98, 19.7], [-5.04, 5.99, 19.91], [-3.03, 9.98, 31.24], [-6.03, 3.98, 31.47], [2.96, 6.98, 29.04], [-3.03, 9.98, 29.07], [-3.03, 9.98, 26.75], [-4.03, 7.98, 26.75], [2.96, 6.98, 24.43], [-3.03, 9.98, 24.43], [-3.04, 9.97, 22.14], [2.96, 6.98, 22.03], [2.96, 6.98, 19.7], [-3.03, 9.97, 19.91], [-4.03, 2.98, 31.24], [-3.03, 4.98, 31.47], [-6.04, 3.98, 29.04], [-4.03, 2.98, 29.07], [-4.03, 2.98, 26.75], [-1.04, 8.98, 26.75], [-6.03, 3.98, 24.43], [-4.03, 2.98, 24.43], [-4.02, 2.97, 22.13], [-6.03, 3.98, 22.03], [-6.04, 3.98, 19.76], [-4.03, 2.99, 19.91], [-1.03, 3.98, 31.24], [-0.03, 5.98, 31.47], [-3.04, 4.98, 29.04], [-1.03, 3.98, 29.07], [-1.04, 3.98, 26.75], [-2.04, 1.98, 26.75], [-3.03, 4.98, 24.43], [-1.04, 3.98, 24.43], [-1.05, 3.97, 22.13], [-3.04, 4.98, 22.03], [-3.04, 4.98, 19.7], [-1.03, 3.97, 19.91], [-2.03, 6.98, 31.24], [-1.03, 8.98, 31.47], [-4.04, 7.98, 29.04], [-2.03, 6.98, 29.07], [-2.04, 6.98, 26.75], [-3.03, 4.98, 26.75], [-4.03, 7.98, 24.43], [-2.04, 6.98, 24.43], [-2.05, 6.99, 22.14], [-4.03, 7.98, 22.03], [-4.03, 7.98, 19.47], [-2.04, 6.97, 19.91], [0.96, 7.98, 31.24], [-2.03, 1.98, 31.47], [-1.04, 8.98, 29.04], [0.96, 7.98, 29.07], [0.96, 7.98, 26.75], [-0.04, 5.98, 26.75], [-1.04, 8.98, 24.43], [0.96, 7.98, 24.43], [0.97, 7.99, 22.13], [-1.04, 8.98, 22.03], [-1.03, 8.98, 19.7], [0.96, 7.99, 19.91], [-0.04, 0.98, 31.24], [0.97, 2.98, 31.47], [-2.04, 1.98, 29.04], [-0.04, 0.98, 29.07], [-0.04, 0.98, 26.75], [2.96, 6.98, 26.75], [-2.04, 1.98, 24.43], [-0.04, 0.98, 24.43], [-0.05, 0.99, 22.13], [-2.04, 1.98, 22.05], [-2.03, 1.98, 19.42], [-0.05, 0.98, 19.91], [1.96, 4.98, 31.24], [2.97, 6.98, 31.47], [-0.04, 5.98, 29.04], [1.96, 4.98, 29.07], [1.96, 4.98, 26.75], [0.96, 2.98, 26.75], [-0.04, 5.98, 24.43], [1.96, 4.98, 24.43], [1.97, 4.97, 22.14], [-0.04, 5.98, 22.03], [-0.04, 5.98, 19.76], [1.97, 4.99, 19.91]], "relaxed_positions_A": [[-4.0, 4.0, 7.16], [-2.0, 5.99, 6.93], [-4.0, 6.0, 8.99], [-2.0, 4.0, 8.99], [-4.0, 4.0, 10.99], [-2.0, 6.0, 11.01], [-4.01, 6.0, 13.01], [-2.0, 3.99, 13.02], [-4.01, 4.0, 15.0], [-2.02, 5.99, 15.02], [-4.02, 6.01, 17.1], [-2.08, 4.0, 17.09], [-4.0, 8.0, 7.16], [-2.0, 9.99, 6.93], [-4.0, 10.0, 8.99], [-2.0, 8.0, 8.99], [-4.0, 8.0, 10.99], [-2.0, 10.0, 11.01], [-4.0, 9.99, 13.01], [-2.01, 7.99, 13.01], [-4.0, 8.0, 15.03], [-2.0, 9.98, 15.02], [-3.99, 9.98, 17.1], [-2.02, 7.98, 17.1], [-8.0, 4.0, 7.16], [-6.0, 5.99, 6.93], [-0.0, 2.0, 8.99], [-6.0, 4.0, 8.99], [3.99, 8.0, 10.99], [-6.0, 6.0, 11.01], [-0.01, 2.0, 13.02], [-6.0, 4.0, 13.02], [-0.0, -0.01, 15.0], [-6.01, 6.02, 15.02], [-0.0, 2.07, 17.09], [-6.01, 4.0, 16.97], [0.0, 4.0, 7.16], [2.0, 5.99, 6.93], [-0.0, 6.0, 8.99], [2.0, 4.0, 8.99], [-0.0, 4.0, 10.99], [2.0, 6.0, 11.01], [-0.0, 6.0, 13.02], [2.0, 4.0, 13.01], [-0.0, 4.0, 15.0], [2.01, 6.0, 15.02], [-0.01, 5.99, 16.97], [-5.99, 8.01, 17.1], [0.0, 8.0, 7.16], [-2.0, 2.0, 6.93], [-0.0, 10.0, 8.99], [2.0, 8.0, 8.99], [-0.0, 8.0, 10.99], [-2.0, 2.0, 11.01], [0.0, 9.99, 13.02], [2.0, 8.0, 13.02], [-0.01, 7.99, 15.0], [-2.0, 2.0, 15.05], [-0.01, 9.93, 17.09], [2.06, 7.99, 17.09], [-5.03, 5.98, 31.3], [-4.03, 7.99, 31.52], [0.97, 2.98, 29.09], [-5.03, 5.98, 29.13], [-5.03, 5.98, 26.8], [-6.03, 3.98, 26.8], [0.97, 2.98, 24.49], [-5.03, 5.98, 24.49], [-5.02, 5.99, 22.17], [0.97, 2.98, 22.06], [0.97, 2.98, 19.72], [-5.04, 5.98, 19.96], [-3.03, 9.98, 31.3], [-6.03, 3.99, 31.52], [2.97, 6.98, 29.09], [-3.03, 9.98, 29.13], [-3.03, 9.98, 26.8], [-4.03, 7.98, 26.8], [2.97, 6.98, 24.49], [-3.03, 9.98, 24.49], [-3.03, 9.98, 22.17], [2.97, 6.98, 22.06], [2.97, 6.99, 19.72], [-3.01, 9.98, 19.96], [-4.03, 2.99, 31.3], [-3.03, 4.99, 31.52], [-6.03, 3.98, 29.09], [-4.03, 2.98, 29.13], [-4.03, 2.98, 26.8], [-1.03, 8.98, 26.8], [-6.03, 3.98, 24.49], [-4.03, 2.98, 24.49], [-4.02, 2.98, 22.17], [-6.03, 3.98, 22.06], [-6.03, 3.99, 19.77], [-4.02, 3.0, 19.96], [-1.03, 3.99, 31.3], [-0.03, 5.99, 31.52], [-3.03, 4.98, 29.09], [-1.03, 3.98, 29.13], [-1.03, 3.98, 26.8], [-2.03, 1.99, 26.8], [-3.03, 4.98, 24.49], [-1.03, 3.98, 24.49], [-1.04, 3.97, 22.17], [-3.03, 4.99, 22.06], [-3.03, 4.98, 19.72], [-1.02, 3.97, 19.96], [-2.03, 6.98, 31.3], [-1.03, 8.98, 31.52], [-4.03, 7.98, 29.09], [-2.03, 6.98, 29.13], [-2.03, 6.98, 26.8], [-3.03, 4.98, 26.8], [-4.03, 7.98, 24.49], [-2.03, 6.98, 24.49], [-2.04, 6.99, 22.17], [-4.03, 7.98, 22.06], [-4.03, 7.98, 19.54], [-2.03, 6.97, 19.96], [0.97, 7.98, 31.3], [-2.03, 1.99, 31.52], [-1.03, 8.98, 29.09], [0.97, 7.98, 29.13], [0.97, 7.98, 26.8], [-0.03, 5.98, 26.8], [-1.03, 8.98, 24.49], [0.97, 7.98, 24.49], [0.98, 8.0, 22.17], [-1.03, 8.98, 22.06], [-1.02, 8.99, 19.72], [0.96, 7.99, 19.96], [-0.03, 0.99, 31.3], [0.97, 2.99, 31.52], [-2.03, 1.98, 29.09], [-0.03, 0.98, 29.13], [-0.03, 0.99, 26.8], [2.97, 6.98, 26.8], [-2.03, 1.99, 24.49], [-0.03, 0.99, 24.49], [-0.04, 0.99, 22.17], [-2.03, 1.99, 22.09], [-2.03, 1.98, 19.42], [-0.04, 0.97, 19.96], [1.97, 4.99, 31.3], [2.97, 6.99, 31.52], [-0.03, 5.98, 29.09], [1.97, 4.98, 29.13], [1.97, 4.98, 26.8], [0.97, 2.98, 26.8], [-0.03, 5.98, 24.49], [1.97, 4.98, 24.49], [1.98, 4.98, 22.17], [-0.03, 5.98, 22.06], [-0.03, 5.98, 19.77], [1.97, 5.0, 19.96]], "largest_force_eV_per_A": 0.03}, "run_times": ["structure search with the learned potential PET-MAD and D3 (156 atoms): 210 s on 16 vCPUs (AMD EPYC).", "r²SCAN+rVV10 relaxation of a slab in our DFT code, 5 runs (60 to 156 atoms): 31 to 520 s each on 16 vCPUs (AMD EPYC).", "r²SCAN+rVV10 single point of a slab in our DFT code, 5 runs (60 to 156 atoms): 38 to 628 s each on 16 vCPUs (AMD EPYC)."]}